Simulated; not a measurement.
{"formula": "NaCeP2O7", "space_group": "Pnma", "property": "electronic permittivity and Born charges", "method": {"name": "HSE06 perturbation theory, with the ions held, on the structure from r²SCAN+U (U = 1 eV on Ce), in its magnetic order", "program": "dft", "known_error": "In our tests of HSE06 on 15 magnetic insulators, beside four in which it gave no value or didn't finish, the electronic permittivity was typically 6% from the measured one, and no crystal's mean error was much over 10%, except in two compounds of Eu, whose values were 20 and 51% too high."}, "notes": ["The indices and the reflectance, at normal incidence, hold well below the gap and above the vibrations, and the polarisability is by Clausius and Mossotti's relation. A single permittivity is a mean over directions, and the single index and the reflectance follow from the mean electronic permittivity. The principal indices are listed lowest first, and the birefringence is their spread.", "Tensors have x along a and y in the plane of a and b, and a Born tensor is that of the atom at its site's listed position, with a row for each direction of the field. An element's sites are numbered in the structure's order.", "The remaining notes are on the crystal's structure and ground state.", "In our tests on UO₂, CeO₂ and CeF₃, the gap in r²SCAN+U was about 1 to 3 eV too narrow (against the measured gaps in Chen and Kaltsoyannis, J. Phys. Chem. C 126, 11426, 2022; Lukens et al., Chemical Science, 2023; and Itoh et al., Journal of Luminescence, 2009).", "r²SCAN+U can choose the wrong magnetic order, or give one to a crystal that really has none."], "caution": "Some of these results are doubtful; see the notes after them.", "structure": {"cell": {"a": 8.594, "b": 5.3, "c": 12.707}, "sites": [["Na", "4c", 0.1183, 0.25, 0.0781], ["Ce", "4c", 0.1845, 0.25, 0.7635], ["P", "4c", 0.0142, 0.25, 0.3184], ["P", "4c", 0.2649, 0.25, 0.4671], ["O", "4c", 0.0824, 0.25, 0.4357], ["O", "4c", 0.2655, 0.25, 0.5859], ["O", "4c", 0.3394, 0.25, 0.1767], ["O", "8d", 0.0704, 0.0077, 0.2652], ["O", "8d", 0.1608, 0.5136, 0.9217]], "relaxed_in": "r²SCAN+U (U = 1 eV on Ce)", "starting_structure": "a calculated one from the Materials Project"}, "values": {"electronic_permittivity": 2.72, "refractive_index": 1.65, "principal_refractive_indices": [1.63, 1.65, 1.665], "birefringence": 0.035, "reflectance_below_the_gap": 0.06, "electronic_polarisability_Å3_per_formula_unit": 12.6, "electronic_permittivity_tensor": [[2.66, 0, 0], [0, 2.77, 0], [0, 0, 2.72]], "born_charges_e": [{"site": "Na", "mean": 1.15, "tensor": [[1.2, 0, 0], [0, 1.09, 0], [-0.05, 0, 1.18]]}, {"site": "Ce", "mean": 4.21, "tensor": [[3.98, 0, 0.22], [0, 4.43, 0], [-0.1, 0, 4.24]]}, {"site": "P1", "mean": 3.36, "tensor": [[3.29, 0, 0.52], [0, 3.7, 0], [0.21, 0, 3.09]]}, {"site": "P2", "mean": 3.65, "tensor": [[3.21, 0, -0.15], [0, 3.56, 0], [0.18, 0, 4.19]]}, {"site": "O1", "mean": -1.67, "tensor": [[-2.08, 0, -0.89], [0, -0.96, 0], [-0.92, 0, -1.98]]}, {"site": "O2", "mean": -1.92, "tensor": [[-1.07, 0, 0.22], [0, -1.18, 0], [0.38, 0, -3.51]]}, {"site": "O3", "mean": -1.62, "tensor": [[-2.07, 0, 0.05], [0, -1.7, 0], [0.01, 0, -1.1]]}, {"site": "O4", "mean": -1.82, "tensor": [[-1.97, 0.22, -0.02], [0.38, -2.32, -0.44], [0.09, -0.46, -1.16]]}, {"site": "O5", "mean": -1.76, "tensor": [[-1.25, -0.36, -0.2], [-0.31, -2.15, -0.72], [-0.08, -0.66, -1.89]]}]}, "ground_state": {"method": "r²SCAN+U", "program": "dft", "energy_above_hull_meV_per_atom": 1, "magnetic_order": "ferromagnetic", "kind_of_order_is_decided_in_this_method": false}, "notes_on_the_results": {"notes": ["The structure's stability wasn't tested in HSE06. In r²SCAN+U a vibration at Γ is imaginary, at 65i cm⁻¹.", "The remaining notes are on the crystal's structure and ground state.", "The magnetic order is undecided, since the lowest states are too close to rank with confidence.", "The gap depends on the order: in r²SCAN+U and on the same k-points, another state, with opposed spins and no net moment, has a gap that is 0.07 eV wider."]}, "run_times": {"this_property": ["HSE06 single point (44 atoms, 8 k-points, spin-polarised): 11 min on 16 vCPUs (AMD EPYC).", "HSE06 DFPT permittivity and Born charges with their ground state (44 atoms, 8 k-points, spin-polarised): 57 min on 32 vCPUs (Intel Xeon).", "Together these used 33 vCPU-hours."]}}